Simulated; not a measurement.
{"material": "amorphous Fe₆₁B₂₄Si₁₅", "nominal_atomic_percent": {"B": 24.0, "Fe": 61.0, "Si": 15.0}, "how_its_cells_were_made": "The learned potential PET-OMat-S 1.0 cooled 4 melts of about 100 atoms (starting temperature 2400 to 2600 K) at 65 to 73 K/ps, with its pressure corrected to DFT's, to 45% of their starting temperature, and then to 300 K in a few ps. VASP, in r²SCAN at one k-point, with collinear spin from a ferromagnetic start, then relaxed each glass's atoms and volume at 0 K. So fast a quench leaves more disorder than a real glass has, and the composition may really crystallise or unmix.", "cell": "Number 2 of 4. One cell's values scatter about the glass's.", "atoms_in_the_cell": {"B": 24, "Fe": 61, "Si": 15}, "structure": {"method": "A learned potential's quench, relaxed in r²SCAN by VASP.", "cubic_cell_side_angstrom": 10.047, "positions_angstrom": {"B": [[2.13, 1.84, 8.05], [0.49, 3.25, 5.89], [3.22, 7.67, 5.11], [7.19, 6.03, 1.11], [4.43, 3.88, 6.19], [2.52, 0.29, 4.61], [3.41, 8.3, 9.51], [7.71, 6.59, 7.19], [5.49, 4.05, 9.37], [6.13, 0.03, 0.61], [0.81, 6.99, 0.04], [1.12, 8.39, 2.74], [5.25, 2.99, 3.21], [0.47, 9.0, 6.72], [9.32, 8.64, 7.96], [7.84, 6.99, 2.77], [1.82, 7.35, 4.01], [7.44, 4.01, 5.03], [5.15, 0.89, 9.43], [7.68, 2.6, 1.36], [8.93, 1.46, 7.8], [9.83, 5.85, 5.52], [9.09, 4.32, 8.8], [8.17, 3.03, 7.98]], "Fe": [[4.47, 2.27, 7.79], [1.69, 0.5, 2.58], [3.15, 0.21, 8.74], [1.72, 6.57, 1.95], [0.38, 3.03, 7.93], [6.15, 4.16, 1.32], [6.71, 8.48, 6.73], [5.79, 6.59, 2.65], [8.54, 2.42, 5.9], [0.66, 9.22, 4.6], [8.58, 4.78, 6.76], [8.48, 4.38, 0.7], [0.9, 1.15, 6.23], [9.12, 2.25, 9.81], [3.5, 3.7, 4.15], [4.5, 9.39, 5.2], [7.88, 0.57, 1.61], [7.16, 5.14, 8.87], [7.33, 2.58, 3.44], [9.73, 2.57, 2.16], [9.46, 4.13, 4.45], [9.81, 6.84, 3.73], [1.47, 2.37, 4.14], [9.41, 8.51, 9.97], [3.13, 8.73, 3.23], [9.16, 0.9, 3.89], [6.38, 3.73, 7.06], [7.56, 6.17, 4.97], [4.25, 1.11, 3.67], [3.89, 0.09, 1.05], [9.2, 6.6, 1.22], [5.71, 1.75, 1.66], [1.77, 8.8, 0.71], [7.03, 8.22, 1.15], [7.53, 8.53, 4.2], [9.08, 7.63, 6.1], [4.16, 2.68, 0.06], [1.41, 7.14, 6.02], [5.42, 6.41, 9.91], [2.78, 6.31, 9.76], [1.71, 1.86, 0.23], [3.93, 7.6, 7.49], [6.79, 1.31, 7.28], [1.53, 8.05, 8.41], [2.14, 4.06, 1.54], [5.38, 8.79, 9.29], [2.39, 3.47, 6.67], [7.87, 4.94, 2.91], [9.56, 6.42, 8.4], [6.74, 2.38, 9.49], [0.5, 0.32, 8.51], [3.5, 6.11, 3.48], [5.68, 2.45, 5.22], [4.18, 4.88, 8.11], [0.65, 4.9, 9.97], [3.54, 5.7, 5.85], [8.72, 9.99, 6.4], [5.6, 4.78, 4.35], [5.8, 6.05, 6.88], [7.81, 9.99, 9.01], [5.66, 9.39, 2.74]], "Si": [[4.08, 7.69, 1.36], [6.9, 0.55, 4.93], [1.9, 5.64, 7.64], [9.1, 8.76, 2.46], [3.28, 2.27, 2.11], [1.57, 4.93, 4.82], [2.51, 9.32, 6.51], [4.94, 10.0, 7.33], [7.4, 7.55, 8.98], [5.31, 7.27, 4.88], [2.45, 3.76, 9.09], [0.18, 4.84, 2.4], [3.45, 1.77, 5.73], [0.04, 0.45, 0.9], [4.08, 5.13, 1.39]]}}, "density": {"method": "The volume that VASP's r²SCAN gave after the learned potential's quench.", "known_error": "Against 31 measured amorphous metals it was 3% high on average, and its root-mean-square error in a change was 9%.", "g_per_cm3": 6.69}}